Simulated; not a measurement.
{"formula": "AcPaPt2Ge2", "space_group": "P-3m1", "property": "orbital make-up of the electronic states", "method": {"name": "r²SCAN, with Löwdin's projections of the states", "program": "our DFT code", "known_error": "In our tests on 61 crystals, our DFT code and VASP agreed within 0.05 eV on a centre and 1 point on a share nine times in ten, but another choice of orbitals often changes a share by 10 to 60% of itself, and typically moves a centre by 0.1 eV, or by 0.3 for an early metal's d and 0.7 for a metal's p."}, "notes": ["Our DFT code projects the states on free atoms' orbitals, made orthogonal by Löwdin's method, and our own script averages over energy, so counts and shares are approximate.", "A shell's centre is the mean energy of the middle 80% of its filled states, over all its element's atoms, and its marks are the means around their 10% and 90% points. Its count includes its share of the bonds, so a formally empty shell has one too.", "Energies are from the Fermi level, and states are counted down to −12 eV, or −17 for Ac 6d, Pa 6d, Ge 4s and Ge 4p. A shell may have gaps between its marks, so its centre is a mean and needn't be a level. Weight in a distant band can pull a mark far out, and the centre too.", "In reality the 5f states of Pa are much changed by spin–orbit coupling and by correlation, which are left out, so their figures are only a rough guide.", "Densities of states are of both spins, and are converged to about 5%, except beside narrow peaks and in dips. Those at the Fermi level are averaged over about 0.1 eV, so beside a steep edge they take in its tail.", "The rest of the states lies in shells that aren't named, such as most elements' outer s, or in no orbital, as between the atoms. Most metals' empty p shells aren't projected on, so their neighbours' counts and shares take in part of that weight.", "The d shells of Ac and Pa are wide enough to take in part of the neighbours' states, so their weight in the filled states and at the Fermi level can be too high.", "The f shell of Ac is empty in the free atom, so its count is mixed in from other states, and its weight in the filled states and at the Fermi level depends much on the projection.", "These states are calculated without spin–orbit coupling, which would split Pt 5d.", "The remaining notes are on the crystal's structure and ground state.", "Few compounds of Pa have been made, so a missing competing phase is likelier than usual.", "DFT can miss strong correlation in the 5f bands of protactinium, so the real states at the Fermi level may be quite different."], "caution": "The crystal's structure or ground state is in some doubt; see the notes after the results.", "structure": {"cell": {"a": 4.393, "c": 7.983}, "sites": [["Ac", "1a", 0, 0, 0], ["Pa", "1b", 0, 0, 0.5], ["Pt", "2d", "1/3", "2/3", 0.2781], ["Ge", "2d", "1/3", "2/3", 0.7145]], "relaxed_in": "r²SCAN", "starting_structure": "a calculated one from the Alexandria database"}, "values": {"filled_shells": {"Ac 6d": {"electrons_per_atom": 2.0, "centre_eV": -3.06, "lower_mark_eV": -8.2, "upper_mark_eV": -0.6}, "Ac 5f": {"electrons_per_atom": 0.4, "centre_eV": -2.93, "lower_mark_eV": -7.9, "upper_mark_eV": -0.5}, "Pa 6d": {"electrons_per_atom": 3.0, "centre_eV": -3.62, "lower_mark_eV": -8.5, "upper_mark_eV": -0.7}, "Pa 5f": {"electrons_per_atom": 1.7, "centre_eV": -1.48, "lower_mark_eV": -4.3, "upper_mark_eV": -0.4}, "Pt 5d": {"electrons_per_atom": 8.8, "centre_eV": -3.84, "lower_mark_eV": -5.2, "upper_mark_eV": -2.1}, "Ge 4s": {"electrons_per_atom": 1.3, "centre_eV": -9.03, "lower_mark_eV": -10.0, "upper_mark_eV": -3.9}, "Ge 4p": {"electrons_per_atom": 2.9, "centre_eV": -3.04, "lower_mark_eV": -5.7, "upper_mark_eV": -0.6}}, "states_at_the_fermi_level_per_eV_per_atom": 0.13, "mean_states_per_eV_per_atom_in_ranges_from_the_fermi_level": {"−1.5 to 0 eV": 0.66, "−0.3 to 0 eV": 0.21, "0 to 0.3 eV": 0.52, "0 to 1.5 eV": 1.77}, "shares_at_the_fermi_level_percent": {"Pa 5f": 44, "Pa 6d": 13, "Ge 4p": 12, "Ac 6d": 11, "Pt 5d": 11, "Ac 5f": 4, "the rest": 6}, "states_at_the_fermi_level_per_eV_per_atom_of_its_element": {"Ac 6d": 0.087, "Ac 5f": 0.028, "Pa 6d": 0.1, "Pa 5f": 0.35, "Pt 5d": 0.042, "Ge 4s": 0.001, "Ge 4p": 0.047}}, "ground_state": {"method": "r²SCAN", "program": "our DFT code", "energy_above_hull_meV_per_atom": 0, "magnetic_order": "none"}, "notes_on_the_results": {"notes": ["Within 1.5 eV of the Fermi level the density of states, per eV and atom and averaged over about 0.1 eV, is highest (4.20) at +0.85 eV. It stays above half of that from +0.68 to +1.08 eV. Within 1.5 eV of the Fermi level it is lowest (0.10) at −0.05 eV.", "The remaining notes are on the crystal's structure and ground state.", "The ground state's bands, in r²SCAN, touch or overlap only slightly, and that functional can close a real gap.", "Spin–orbit coupling takes the ground state's density of states at the Fermi level from 0.13 to 0.19 per eV per atom."]}, "run_times": {"this_property": ["Our DFT code, r²SCAN single point with density of states (6 atoms, 405 k-points, 2,601-point k-mesh for the density of states): 23 s on 16 vCPUs (Intel Xeon)."]}}